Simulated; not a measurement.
{"formula": "FrK2Ag3Bi2", "space_group": "R-3m", "property": "refractive index and optical absorption", "method": {"name": "r²SCAN with spin–orbit coupling, by independent particles, with the shift that would give HSE06's gap without the coupling, and without excitons, local fields or phonons", "program": "dft", "known_error": "In our tests it missed 15 measured gaps of compounds of Tl, Pb or Bi by 0.4 eV on average, mostly too low, and eight refractive indices were 4% too high."}, "notes": ["Each transition is smeared by 0.1 eV, which limits how well an onset is placed.", "The remaining notes are on the crystal's structure and ground state.", "Nearly all the compounds of Fr from which the hull is built are copies of like elements' compounds, so a missing competing phase is likelier than usual.", "The gap in r²SCAN+rVV10 is typically 20 to 30% too narrow, by our tests.", "With spin–orbit coupling a gap in r²SCAN+rVV10 is usually too narrow, so it needn't be nearer the real one than the gap without."], "values": {"refractive_index_at_long_wavelengths": 3.11, "electronic_permittivity": 9.69, "refractive_index_at_589_nm": 4.17, "refractive_index_at_589_nm_by_polarisation": {"across c": 4.05, "along c": 4.42}, "birefringence_at_long_wavelengths": 0.124, "birefringence_at_589_nm": 0.37, "abbe_number": null, "onset_of_direct_absorption_at_1_per_μm_eV": 1.2, "onset_above_band_gap_eV": 0.13, "onset_of_direct_absorption_at_10_per_μm_eV": 1.79, "direct_absorption_at_589_nm_per_μm": 30, "efficiency_of_an_ideal_solar_cell_0.5_μm_thick_by_direct_absorption_percent": 28.4}, "structure": {"cell": {"a": 6.287, "c": 23.369}, "sites": [["Fr", "3a", 0, 0, 0], ["K", "6c", 0, 0, 0.4167], ["Ag", "9d", 0.5, 0, 0.5], ["Bi", "6c", 0, 0, 0.2572]], "relaxed_in": "r²SCAN+rVV10", "starting_structure": "a guess, made by putting other elements into another crystal's structure, with its cell estimated from like compounds, by learned potentials and a fit to DFT's volumes"}, "ground_state": {"method": "r²SCAN+rVV10", "program": "dft", "energy_above_hull_meV_per_atom": 0, "magnetic_order": "none"}, "notes_on_the_results": {"notes": ["Every transition is moved up by 0.24 eV, which without the coupling would make the least direct gap 1.46 eV, as in HSE06. The coupling narrows r²SCAN's least direct gap by 0.34 eV, to 0.88 eV, which the shift makes 1.11 eV. It narrows r²SCAN's band gap by 0.29 eV, and the same change turns the 1.37 eV in HSE06 into 1.08 eV.", "Some polarisation reaches 1 per μm at 1.16 eV, and at 1.64 eV all of them do, a spread of 0.48 eV. By axis, it is first reached at 1.16 eV across c and 1.64 eV along c.", "Up to 8 eV, the mean ε₂, smoothed by 0.1 eV, has a peak of 16 at 2.9 eV.", "Light of 589 nm lies above the direct gap, so the index there is the real part of a complex one, which we haven't tested and which can change fast with the wavelength. The mean index doesn't rise from 656 nm to 486, where it is 4.22 and 3.66, so it has no Abbe number.", "Sunlight (AM1.5G) offers 44.7 mA/cm² above the band gap of 1.08 eV, of which a film 500 nm thick on a mirror, with no reflection at its front, absorbs 39.5. With only the radiative loss of a perfect absorber with that gap, a film's efficiency would be 28.4%.", "Without the coupling, by the same functional and shift, absorption would reach 1 per μm at 1.49 eV, which is 0.12 eV above its band gap of 1.37 eV; the spread between polarisations would be 0.33 eV; at 589 nm the absorption would be 27 per μm and the index 4.32; a film's efficiency would be 28.5%."]}, "run_times": {"this_property": ["r²SCAN single point, 2 runs (8 atoms): 8 s (49 k-points) and 16 s (196 k-points) on 4 vCPUs (AMD EPYC).", "r²SCAN single point with band energies, 3 runs (8 atoms, 49 k-points): from 10 s (bands at 16 k-points) to 15 s (bands at 40 k-points) on 4 vCPUs (AMD EPYC), summing to 35 s.", "HSE06 single point with band energies (8 atoms, 108 k-points, bands at 5 k-points): 35 s on 32 vCPUs (AMD EPYC).", "r²SCAN+SOC single point with band energies (8 atoms, 49 k-points, with a search for the band edges over many further k-points): 79 s on 16 vCPUs (AMD EPYC).", "r²SCAN+SOC single point with independent-particle optics (8 atoms, 196 k-points, 5,292-point k-mesh for the optics, 94 empty bands): 20 min on 32 vCPUs (AMD EPYC).", "r²SCAN single point with independent-particle optics (8 atoms, 196 k-points, 5,292-point k-mesh for the optics, 47 empty bands): 3.0 min on 16 vCPUs (AMD EPYC).", "r²SCAN single point with independent-particle optics (8 atoms, 108 k-points, 47 empty bands, k·p interpolation between the k-points): 6.5 min on 4 vCPUs (AMD EPYC).", "Together these used 12 vCPU-hours."]}}